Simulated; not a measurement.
{"material": "amorphous La₀.₆Hf₀.₄O₁.₇ on GaN", "family": "amorphous insulators on GaN and silicon carbide", "design": {"channel": "GaN", "host": "La", "guest": "Hf", "share": 0.4, "nitrogen": 0}, "what": "one periodic stack of amorphous La₀.₆Hf₀.₄O₁.₇ and GaN(0001), with two interfaces", "formula": "Ga120Hf15La22H18N120O72", "method": "Quenched from the melt with the learned potential PET-MAD, and partly relaxed in r²SCAN with the channel's inner planes held. The barriers use this stack's line-up, HSE06 edges for the channel, and dielectric-dependent PBE0 edges for the vibrating glass. The channel is two mirrored halves, whose backs are capped with hydrogen and face each other across a gap.", "check_against_measurements": {"summary": "Barriers for holes were compared with 18 photoemission values from three groups, mostly of simple oxides on GaN. A change of insulator within one group's values was 0.63 eV off, against 1.03 eV for predicting no change, but among the metal oxides alone it was hardly better than predicting no change. Barriers for electrons failed the same check (1.6 eV off, no better than no change), and oxynitrides, the interface's own dipole and the other properties are unchecked.", "properties": {"barrier for holes": {"bar": "missed, with an error in a change of 0.63 eV, where 0.5 was allowed and predicting no change gives 1.03", "least_change_taken_as_resolved": "0.65 eV"}}, "failed": {"barrier for electrons": "an error in a change of 1.63 eV, against a bar of 0.50 and 1.60 for predicting no change"}}, "known_limit": "Against 12 measured cases on GaN and SiC, ten of this method's conduction edges were within about 0.8 eV, as often high as low. MgO's was about 3 eV too low, and that of an oxide of Al and Ti 1.5 eV too high. So a change in the barrier for electrons between insulators was no better than predicting none.", "caveats": ["By our own rule, a cell is partly crystallised if its cations' strongest Bragg peak is over half a perfect crystal's. Glassy ones have 0.15 to 0.4 of it, and some lie between.", "The hybrid's gaps of these glasses can miss those of real films by about 2 eV either way. Silica's is 9.9 eV against a measured 8.9 (Afanas'ev and Stesmans, 2000), and MgO's barriers on GaN are 2.3 eV for holes and 0.1 for electrons, against a measured 1.2 and 2.8 (Supardan and colleagues, 2019)."], "against_photoemission": "This very pair wasn't compared. In the check's La₂O₃ on GaN, the barrier for holes is 0.97 eV below one group's measured value. This design may miss by another amount.", "quench_ps": 13.8, "partly_crystallised": false, "strongest_bragg_peak_of_the_cations": 0.423, "barriers_ev": {"electrons": 1.242, "holes": 1.272}, "r2scan_gap_at_one_k_point_ev": 2.29, "largest_force_left_ev_angstrom": 0.213, "structure_from_learned_potential": {"lattice_angstrom": [[9.567, 5.524, 0.0], [-9.567, 5.524, 0.0], [0.0, 0.0, 46.116]], "sites_fractional": [["Ga", 0.0083, 0.5066, 0.6088], ["Ga", 0.1654, 0.8409, 0.6095], ["Ga", 0.0019, 0.0102, 0.6089], ["Ga", 0.1843, 0.3458, 0.6087], ["Ga", 0.3346, 0.6747, 0.606], ["Ga", 0.3399, 0.1742, 0.6095], ["Ga", 0.5079, 0.5039, 0.6064], ["Ga", 0.6516, 0.8239, 0.6064], ["Ga", 0.4992, 0.0032, 0.6106], ["Ga", 0.6693, 0.3364, 0.6088], ["Ga", 0.8354, 0.6869, 0.6075], ["Ga", 0.8291, 0.1634, 0.6093], ["N", 0.1666, 0.6744, 0.5941], ["N", 0.3346, 0.0052, 0.5958], ["N", 0.1727, 0.1738, 0.5952], ["N", 0.3432, 0.5106, 0.5931], ["N", 0.4976, 0.8419, 0.593], ["N", 0.5045, 0.3358, 0.594], ["N", 0.6671, 0.6689, 0.592], ["N", 0.8271, 0.9962, 0.5956], ["N", 0.6675, 0.1702, 0.5951], ["N", 0.8372, 0.5098, 0.5972], ["N", 0.0048, 0.8459, 0.594], ["N", 0.0037, 0.3333, 0.5969], ["Ga", 0.1664, 0.6681, 0.5519], ["Ga", 0.3338, 0.0005, 0.553], ["Ga", 0.1678, 0.1674, 0.5525], ["Ga", 0.3346, 0.5012, 0.5514], ["Ga", 0.4998, 0.8351, 0.5514], ["Ga", 0.5003, 0.333, 0.5518], ["Ga", 0.6668, 0.6668, 0.5508], ["Ga", 0.8327, 0.9993, 0.5525], ["Ga", 0.6663, 0.1665, 0.5525], ["Ga", 0.8338, 0.5014, 0.5531], ["Ga", 0.0013, 0.8352, 0.552], ["Ga", 0.0005, 0.333, 0.553], ["N", 0.0, 0.5, 0.5382], ["N", 0.1667, 0.8333, 0.5382], ["N", 0.0, 0.0, 0.5382], ["N", 0.1667, 0.3333, 0.5382], ["N", 0.3333, 0.6667, 0.5382], ["N", 0.3333, 0.1667, 0.5382], ["N", 0.5, 0.5, 0.5382], ["N", 0.6667, 0.8333, 0.5382], ["N", 0.5, 0.0, 0.5382], ["N", 0.6667, 0.3333, 0.5382], ["N", 0.8333, 0.6667, 0.5382], ["N", 0.8333, 0.1667, 0.5382], ["Ga", 0.0, 0.5, 0.4958], ["Ga", 0.1667, 0.8333, 0.4958], ["Ga", 0.0, 0.0, 0.4958], ["Ga", 0.1667, 0.3333, 0.4958], ["Ga", 0.3333, 0.6667, 0.4958], ["Ga", 0.3333, 0.1667, 0.4958], ["Ga", 0.5, 0.5, 0.4958], ["Ga", 0.6667, 0.8333, 0.4958], ["Ga", 0.5, 0.0, 0.4958], ["Ga", 0.6667, 0.3333, 0.4958], ["Ga", 0.8333, 0.6667, 0.4958], ["Ga", 0.8333, 0.1667, 0.4958], ["N", 0.1667, 0.6667, 0.4819], ["N", 0.3333, 1.0, 0.4819], ["N", 0.1667, 0.1667, 0.4819], ["N", 0.3333, 0.5, 0.4819], ["N", 0.5, 0.8333, 0.4819], ["N", 0.5, 0.3333, 0.4819], ["N", 0.6667, 0.6667, 0.4819], ["N", 0.8333, 1.0, 0.4819], ["N", 0.6667, 0.1667, 0.4819], ["N", 0.8333, 0.5, 0.4819], ["N", 0.0, 0.8333, 0.4819], ["N", 1.0, 0.3333, 0.4819], ["Ga", 0.1667, 0.6667, 0.4395], ["Ga", 0.3333, 1.0, 0.4395], ["Ga", 0.1667, 0.1667, 0.4395], ["Ga", 0.3333, 0.5, 0.4395], ["Ga", 0.5, 0.8333, 0.4395], ["Ga", 0.5, 0.3333, 0.4395], ["Ga", 0.6667, 0.6667, 0.4395], ["Ga", 0.8333, 1.0, 0.4395], ["Ga", 0.6667, 0.1667, 0.4395], ["Ga", 0.8333, 0.5, 0.4395], ["Ga", 0.0, 0.8333, 0.4395], ["Ga", 1.0, 0.3333, 0.4395], ["N", 0.0, 0.5, 0.4256], ["N", 0.1667, 0.8333, 0.4256], ["N", 0.0, 0.0, 0.4256], ["N", 0.1667, 0.3333, 0.4256], ["N", 0.3333, 0.6667, 0.4256], ["N", 0.3333, 0.1667, 0.4256], ["N", 0.5, 0.5, 0.4256], ["N", 0.6667, 0.8333, 0.4256], ["N", 0.5, 0.0, 0.4256], ["N", 0.6667, 0.3333, 0.4256], ["N", 0.8333, 0.6667, 0.4256], ["N", 0.8333, 0.1667, 0.4256], ["Ga", 0.0, 0.5, 0.3831], ["Ga", 0.1667, 0.8333, 0.3831], ["Ga", 0.0, 0.0, 0.3831], ["Ga", 0.1667, 0.3333, 0.3831], ["Ga", 0.3333, 0.6667, 0.3831], ["Ga", 0.3333, 0.1667, 0.3831], ["Ga", 0.5, 0.5, 0.3831], ["Ga", 0.6667, 0.8333, 0.3831], ["Ga", 0.5, 0.0, 0.3831], ["Ga", 0.6667, 0.3333, 0.3831], ["Ga", 0.8333, 0.6667, 0.3831], ["Ga", 0.8333, 0.1667, 0.3831], ["N", 0.1667, 0.6667, 0.3693], ["N", 0.3333, 1.0, 0.3693], ["N", 0.1667, 0.1667, 0.3693], ["N", 0.3333, 0.5, 0.3693], ["N", 0.5, 0.8333, 0.3693], ["N", 0.5, 0.3333, 0.3693], ["N", 0.6667, 0.6667, 0.3693], ["N", 0.8333, 1.0, 0.3693], ["N", 0.6667, 0.1667, 0.3693], ["N", 0.8333, 0.5, 0.3693], ["N", 0.0, 0.8333, 0.3693], ["N", 1.0, 0.3333, 0.3693], ["H", 0.3333, 1.0, 0.3471], ["H", 0.1667, 0.1667, 0.3471], ["H", 0.3333, 0.5, 0.3471], ["H", 0.5, 0.8333, 0.3471], ["H", 0.6667, 0.6667, 0.3471], ["H", 0.6667, 0.1667, 0.3471], ["H", 0.8333, 0.5, 0.3471], ["H", 0.0, 0.8333, 0.3471], ["H", 1.0, 0.3333, 0.3471], ["Ga", 0.0043, 0.4952, 0.0016], ["Ga", 0.1671, 0.8269, 0.0021], ["Ga", 0.0033, 0.9906, 0.0029], ["Ga", 0.1588, 0.3219, 0.0022], ["Ga", 0.3333, 0.6631, 0.999], ["Ga", 0.334, 0.1627, 0.009], ["Ga", 0.4974, 0.4951, 0.9967], ["Ga", 0.6701, 0.8342, 0.9976], ["Ga", 0.4994, 0.993, 0.0001], ["Ga", 0.6717, 0.3301, 0.9983], ["Ga", 0.8359, 0.6601, 0.9991], ["Ga", 0.8273, 0.1619, 0.9982], ["N", 0.1696, 0.6626, 0.0151], ["N", 0.3344, 0.9957, 0.0149], ["N", 0.1667, 0.16, 0.0163], ["N", 0.3311, 0.4925, 0.0128], ["N", 0.5021, 0.8277, 0.0137], ["N", 0.5031, 0.3318, 0.0125], ["N", 0.6668, 0.6627, 0.0111], ["N", 0.8368, 0.9986, 0.013], ["N", 0.6633, 0.1623, 0.0136], ["N", 0.834, 0.4953, 0.014], ["N", 0.9985, 0.8229, 0.0156], ["N", 0.9936, 0.3234, 0.0148], ["Ga", 0.1674, 0.6655, 0.0568], ["Ga", 0.3338, 0.9975, 0.0577], ["Ga", 0.1651, 0.1662, 0.0583], ["Ga", 0.3337, 0.4998, 0.0556], ["Ga", 0.5005, 0.832, 0.0559], ["Ga", 0.5034, 0.3364, 0.0565], ["Ga", 0.6671, 0.6669, 0.0549], ["Ga", 0.8328, 0.0001, 0.0558], ["Ga", 0.6668, 0.1666, 0.0559], ["Ga", 0.8337, 0.4999, 0.0561], ["Ga", 0.9993, 0.8311, 0.0571], ["Ga", 0.9982, 0.3316, 0.0566], ["N", 0.0, 0.5, 0.0702], ["N", 0.1667, 0.8333, 0.0702], ["N", 0.0, 0.0, 0.0702], ["N", 0.1667, 0.3333, 0.0702], ["N", 0.3333, 0.6667, 0.0702], ["N", 0.3333, 0.1667, 0.0702], ["N", 0.5, 0.5, 0.0702], ["N", 0.6667, 0.8333, 0.0702], ["N", 0.5, 0.0, 0.0702], ["N", 0.6667, 0.3333, 0.0702], ["N", 0.8333, 0.6667, 0.0702], ["N", 0.8333, 0.1667, 0.0702], ["Ga", 0.0, 0.5, 0.1126], ["Ga", 0.1667, 0.8333, 0.1126], ["Ga", 0.0, 0.0, 0.1126], ["Ga", 0.1667, 0.3333, 0.1126], ["Ga", 0.3333, 0.6667, 0.1126], ["Ga", 0.3333, 0.1667, 0.1126], ["Ga", 0.5, 0.5, 0.1126], ["Ga", 0.6667, 0.8333, 0.1126], ["Ga", 0.5, 0.0, 0.1126], ["Ga", 0.6667, 0.3333, 0.1126], ["Ga", 0.8333, 0.6667, 0.1126], ["Ga", 0.8333, 0.1667, 0.1126], ["N", 0.1667, 0.6667, 0.1265], ["N", 0.3333, 1.0, 0.1265], ["N", 0.1667, 0.1667, 0.1265], ["N", 0.3333, 0.5, 0.1265], ["N", 0.5, 0.8333, 0.1265], ["N", 0.5, 0.3333, 0.1265], ["N", 0.6667, 0.6667, 0.1265], ["N", 0.8333, 1.0, 0.1265], ["N", 0.6667, 0.1667, 0.1265], ["N", 0.8333, 0.5, 0.1265], ["N", 0.0, 0.8333, 0.1265], ["N", 1.0, 0.3333, 0.1265], ["Ga", 0.1667, 0.6667, 0.169], ["Ga", 0.3333, 1.0, 0.169], ["Ga", 0.1667, 0.1667, 0.169], ["Ga", 0.3333, 0.5, 0.169], ["Ga", 0.5, 0.8333, 0.169], ["Ga", 0.5, 0.3333, 0.169], ["Ga", 0.6667, 0.6667, 0.169], ["Ga", 0.8333, 1.0, 0.169], ["Ga", 0.6667, 0.1667, 0.169], ["Ga", 0.8333, 0.5, 0.169], ["Ga", 0.0, 0.8333, 0.169], ["Ga", 1.0, 0.3333, 0.169], ["N", 0.0, 0.5, 0.1828], ["N", 0.1667, 0.8333, 0.1828], ["N", 0.0, 0.0, 0.1828], ["N", 0.1667, 0.3333, 0.1828], ["N", 0.3333, 0.6667, 0.1828], ["N", 0.3333, 0.1667, 0.1828], ["N", 0.5, 0.5, 0.1828], ["N", 0.6667, 0.8333, 0.1828], ["N", 0.5, 0.0, 0.1828], ["N", 0.6667, 0.3333, 0.1828], ["N", 0.8333, 0.6667, 0.1828], ["N", 0.8333, 0.1667, 0.1828], ["Ga", 0.0, 0.5, 0.2253], ["Ga", 0.1667, 0.8333, 0.2253], ["Ga", 0.0, 0.0, 0.2253], ["Ga", 0.1667, 0.3333, 0.2253], ["Ga", 0.3333, 0.6667, 0.2253], ["Ga", 0.3333, 0.1667, 0.2253], ["Ga", 0.5, 0.5, 0.2253], ["Ga", 0.6667, 0.8333, 0.2253], ["Ga", 0.5, 0.0, 0.2253], ["Ga", 0.6667, 0.3333, 0.2253], ["Ga", 0.8333, 0.6667, 0.2253], ["Ga", 0.8333, 0.1667, 0.2253], ["N", 0.1667, 0.6667, 0.2392], ["N", 0.3333, 1.0, 0.2392], ["N", 0.1667, 0.1667, 0.2392], ["N", 0.3333, 0.5, 0.2392], ["N", 0.5, 0.8333, 0.2392], ["N", 0.5, 0.3333, 0.2392], ["N", 0.6667, 0.6667, 0.2392], ["N", 0.8333, 1.0, 0.2392], ["N", 0.6667, 0.1667, 0.2392], ["N", 0.8333, 0.5, 0.2392], ["N", 0.0, 0.8333, 0.2392], ["N", 1.0, 0.3333, 0.2392], ["H", 0.3333, 1.0, 0.2613], ["H", 0.1667, 0.1667, 0.2613], ["H", 0.3333, 0.5, 0.2613], ["H", 0.5, 0.8333, 0.2613], ["H", 0.6667, 0.6667, 0.2613], ["H", 0.6667, 0.1667, 0.2613], ["H", 0.8333, 0.5, 0.2613], ["H", 0.0, 0.8333, 0.2613], ["H", 1.0, 0.3333, 0.2613], ["Hf", 0.0467, 0.8078, 0.735], ["O", 0.5275, 0.4984, 0.6469], ["O", 0.4454, 0.4138, 0.7615], ["La", 0.2953, 0.7603, 0.7912], ["O", 0.7898, 0.1346, 0.9583], ["Hf", 0.5457, 0.8579, 0.7336], ["O", 0.3266, 0.6551, 0.9595], ["O", 0.3966, 0.679, 0.7546], ["O", 0.0301, 0.3749, 0.7586], ["La", 0.7772, 0.8948, 0.671], ["O", 0.6658, 0.2853, 0.7697], ["O", 0.6894, 0.8577, 0.9574], ["La", 0.9537, 0.0888, 0.9363], ["O", 0.7173, 0.4781, 0.9087], ["O", 0.2311, 0.9349, 0.7151], ["O", 0.8284, 0.1847, 0.8018], ["O", 0.6888, 0.4873, 0.7028], ["O", 0.464, 0.9527, 0.7576], ["O", 0.8377, 0.3194, 0.6975], ["O", 0.103, 0.2124, 0.7112], ["O", 0.4149, 0.4272, 0.6996], ["La", 0.1683, 0.0528, 0.6781], ["O", 0.8081, 0.1463, 0.6501], ["O", 0.0114, 0.4801, 0.9627], ["La", 0.444, 0.1445, 0.7488], ["O", 0.2917, 0.7773, 0.8707], ["O", 0.027, 0.5156, 0.649], ["O", 0.3695, 0.1943, 0.7983], ["O", 0.5322, 0.2797, 0.8721], ["O", 0.595, 0.7663, 0.6445], ["Hf", 0.6857, 0.2447, 0.8126], ["La", 0.3035, 0.8027, 0.9249], ["La", 0.8653, 0.5679, 0.6677], ["O", 0.1733, 0.9421, 0.904], ["Hf", 0.2274, 0.3105, 0.868], ["O", 0.524, 0.7897, 0.911], ["La", 0.4526, 0.6753, 0.864], ["O", 0.5039, 0.0099, 0.6506], ["O", 0.9269, 0.3835, 0.904], ["Hf", 0.8774, 0.4833, 0.9358], ["O", 0.6342, 0.6156, 0.8721], ["Hf", 0.4929, 0.4324, 0.8036], ["O", 0.6904, 0.3455, 0.9585], ["Hf", 0.6964, 0.477, 0.865], ["O", 0.36, 0.1971, 0.6501], ["O", 0.6424, 0.6379, 0.7959], ["Hf", 0.5154, 0.3512, 0.6759], ["O", 0.0308, 0.9703, 0.9643], ["Hf", 0.1675, 0.0685, 0.806], ["O", 0.8068, 0.3304, 0.8499], ["La", 0.6986, 0.8879, 0.8048], ["O", 0.8361, 0.7348, 0.6464], ["La", 0.6624, 0.6719, 0.9265], ["O", 0.1094, 0.2109, 0.7896], ["O", 0.0466, 0.2994, 0.8458], ["O", 0.0929, 0.7181, 0.7689], ["O", 0.485, 0.7781, 0.8204], ["Hf", 0.0316, 0.3327, 0.8021], ["La", 0.908, 0.7006, 0.8015], ["La", 0.2614, 0.4515, 0.9349], ["La", 0.2604, 0.439, 0.7367], ["O", 0.1517, 0.8512, 0.6498], ["O", 0.2436, 0.5034, 0.8837], ["Hf", 0.8907, 0.2368, 0.8765], ["La", 0.962, 0.075, 0.7455], ["O", 0.4863, 0.9748, 0.9609], ["O", 0.7699, 0.0615, 0.8976], ["O", 0.4871, 0.4819, 0.9565], ["O", 0.0312, 0.6608, 0.9144], ["O", 0.7114, 0.8821, 0.7545], ["La", 0.9987, 0.8915, 0.8671], ["O", 0.6562, 0.4195, 0.8202], ["O", 0.1854, 0.1226, 0.85], ["O", 0.5388, 0.0655, 0.8246], ["O", 0.2376, 0.389, 0.6474], ["O", 0.3309, 0.678, 0.6458], ["O", 0.9001, 0.6387, 0.8527], ["O", 0.5451, 0.7203, 0.7018], ["La", 0.2429, 0.7578, 0.6801], ["O", 0.1797, 0.8316, 0.9628], ["La", 0.0785, 0.5766, 0.8646], ["O", 0.8439, 0.6514, 0.7526], ["Hf", 0.6259, 0.9857, 0.9314], ["O", 0.3696, 0.4357, 0.835], ["O", 0.0016, 0.0466, 0.6486], ["La", 0.6289, 0.6049, 0.7371], ["O", 0.6577, 0.0121, 0.704], ["O", 0.6686, 0.3318, 0.6503], ["O", 0.1282, 0.2727, 0.9638], ["O", 0.9459, 0.8986, 0.7122], ["Hf", 0.6549, 0.1526, 0.6758], ["La", 0.8676, 0.4382, 0.7385], ["O", 0.0221, 0.65, 0.7078], ["La", 0.035, 0.3255, 0.6717], ["O", 0.2431, 0.5422, 0.6957], ["Hf", 0.4146, 0.5785, 0.6676], ["O", 0.0556, 0.2172, 0.8957], ["O", 0.8581, 0.6564, 0.958], ["O", 0.1155, 0.5381, 0.814], ["O", 0.5178, 0.195, 0.7007], ["O", 0.889, 0.8544, 0.9119], ["O", 0.3415, 0.3302, 0.9033], ["Hf", 0.0337, 0.8292, 0.9363], ["O", 0.4974, 0.0418, 0.9071], ["La", 0.3802, 0.0286, 0.8609], ["La", 0.5034, 0.2656, 0.9219], ["O", 0.9139, 0.9071, 0.82], ["O", 0.0839, 0.9679, 0.7668], ["O", 0.1667, 0.8948, 0.8234]]}, "structure_after_r2scan": {"lattice_angstrom": [[9.567, 5.524, 0.0], [-9.567, 5.524, 0.0], [0.0, 0.0, 46.116]], "sites_fractional": [["Ga", 0.0071, 0.5059, 0.609], ["Ga", 0.1654, 0.8404, 0.6099], ["Ga", 0.0008, 0.0084, 0.609], ["Ga", 0.1823, 0.3442, 0.6086], ["Ga", 0.3347, 0.674, 0.6067], ["Ga", 0.3375, 0.1719, 0.6096], ["Ga", 0.507, 0.5029, 0.6068], ["Ga", 0.6517, 0.8231, 0.6064], ["Ga", 0.4995, 0.0026, 0.6107], ["Ga", 0.6676, 0.3344, 0.609], ["Ga", 0.8347, 0.6845, 0.6076], ["Ga", 0.8282, 0.1626, 0.6094], ["N", 0.1668, 0.6737, 0.5944], ["N", 0.3345, 0.0041, 0.5957], ["N", 0.1712, 0.1725, 0.595], ["N", 0.3426, 0.5099, 0.5934], ["N", 0.497, 0.8405, 0.5931], ["N", 0.5031, 0.3344, 0.5942], ["N", 0.6664, 0.6674, 0.592], ["N", 0.8267, 0.9958, 0.5954], ["N", 0.6672, 0.1694, 0.5949], ["N", 0.836, 0.5081, 0.5971], ["N", 0.0043, 0.8445, 0.5941], ["N", 0.0027, 0.333, 0.5967], ["Ga", 0.1667, 0.6682, 0.5523], ["Ga", 0.3337, 0.0004, 0.5531], ["Ga", 0.1676, 0.1673, 0.5526], ["Ga", 0.3347, 0.5014, 0.5517], ["Ga", 0.4995, 0.8349, 0.5517], ["Ga", 0.5001, 0.3329, 0.5521], ["Ga", 0.6666, 0.6665, 0.5509], ["Ga", 0.8325, 0.9993, 0.5527], ["Ga", 0.6661, 0.1664, 0.5526], ["Ga", 0.8335, 0.5012, 0.5532], ["Ga", 0.0013, 0.8352, 0.5522], ["Ga", 0.0004, 0.3329, 0.5531], ["N", 0.0, 0.5, 0.5382], ["N", 0.1667, 0.8333, 0.5382], ["N", 0.0, 0.0, 0.5382], ["N", 0.1667, 0.3333, 0.5382], ["N", 0.3333, 0.6667, 0.5382], ["N", 0.3333, 0.1667, 0.5382], ["N", 0.5, 0.5, 0.5382], ["N", 0.6667, 0.8333, 0.5382], ["N", 0.5, 0.0, 0.5382], ["N", 0.6667, 0.3333, 0.5382], ["N", 0.8333, 0.6667, 0.5382], ["N", 0.8333, 0.1667, 0.5382], ["Ga", 0.0, 0.5, 0.4958], ["Ga", 0.1667, 0.8333, 0.4958], ["Ga", 0.0, 0.0, 0.4958], ["Ga", 0.1667, 0.3333, 0.4958], ["Ga", 0.3333, 0.6667, 0.4958], ["Ga", 0.3333, 0.1667, 0.4958], ["Ga", 0.5, 0.5, 0.4958], ["Ga", 0.6667, 0.8333, 0.4958], ["Ga", 0.5, 0.0, 0.4958], ["Ga", 0.6667, 0.3333, 0.4958], ["Ga", 0.8333, 0.6667, 0.4958], ["Ga", 0.8333, 0.1667, 0.4958], ["N", 0.1667, 0.6667, 0.4819], ["N", 0.3333, 1.0, 0.4819], ["N", 0.1667, 0.1667, 0.4819], ["N", 0.3333, 0.5, 0.4819], ["N", 0.5, 0.8333, 0.4819], ["N", 0.5, 0.3333, 0.4819], ["N", 0.6667, 0.6667, 0.4819], ["N", 0.8333, 1.0, 0.4819], ["N", 0.6667, 0.1667, 0.4819], ["N", 0.8333, 0.5, 0.4819], ["N", 0.0, 0.8333, 0.4819], ["N", 1.0, 0.3333, 0.4819], ["Ga", 0.1667, 0.6667, 0.4395], ["Ga", 0.3333, 1.0, 0.4395], ["Ga", 0.1667, 0.1667, 0.4395], ["Ga", 0.3333, 0.5, 0.4395], ["Ga", 0.5, 0.8333, 0.4395], ["Ga", 0.5, 0.3333, 0.4395], ["Ga", 0.6667, 0.6667, 0.4395], ["Ga", 0.8333, 1.0, 0.4395], ["Ga", 0.6667, 0.1667, 0.4395], ["Ga", 0.8333, 0.5, 0.4395], ["Ga", 0.0, 0.8333, 0.4395], ["Ga", 1.0, 0.3333, 0.4395], ["N", 0.0, 0.5, 0.4256], ["N", 0.1667, 0.8333, 0.4256], ["N", 0.0, 0.0, 0.4256], ["N", 0.1667, 0.3333, 0.4256], ["N", 0.3333, 0.6667, 0.4256], ["N", 0.3333, 0.1667, 0.4256], ["N", 0.5, 0.5, 0.4256], ["N", 0.6667, 0.8333, 0.4256], ["N", 0.5, 0.0, 0.4256], ["N", 0.6667, 0.3333, 0.4256], ["N", 0.8333, 0.6667, 0.4256], ["N", 0.8333, 0.1667, 0.4256], ["Ga", 0.0, 0.5, 0.3831], ["Ga", 0.1667, 0.8333, 0.3831], ["Ga", 0.0, 0.0, 0.3831], ["Ga", 0.1667, 0.3333, 0.3831], ["Ga", 0.3333, 0.6667, 0.3831], ["Ga", 0.3333, 0.1667, 0.3831], ["Ga", 0.5, 0.5, 0.3831], ["Ga", 0.6667, 0.8333, 0.3831], ["Ga", 0.5, 0.0, 0.3831], ["Ga", 0.6667, 0.3333, 0.3831], ["Ga", 0.8333, 0.6667, 0.3831], ["Ga", 0.8333, 0.1667, 0.3831], ["N", 0.1667, 0.6667, 0.3693], ["N", 0.3333, 1.0, 0.3693], ["N", 0.1667, 0.1667, 0.3693], ["N", 0.3333, 0.5, 0.3693], ["N", 0.5, 0.8333, 0.3693], ["N", 0.5, 0.3333, 0.3693], ["N", 0.6667, 0.6667, 0.3693], ["N", 0.8333, 1.0, 0.3693], ["N", 0.6667, 0.1667, 0.3693], ["N", 0.8333, 0.5, 0.3693], ["N", 0.0, 0.8333, 0.3693], ["N", 1.0, 0.3333, 0.3693], ["H", 0.3333, 1.0, 0.3471], ["H", 0.1667, 0.1667, 0.3471], ["H", 0.3333, 0.5, 0.3471], ["H", 0.5, 0.8333, 0.3471], ["H", 0.6667, 0.6667, 0.3471], ["H", 0.6667, 0.1667, 0.3471], ["H", 0.8333, 0.5, 0.3471], ["H", 0.0, 0.8333, 0.3471], ["H", 1.0, 0.3333, 0.3471], ["Ga", 0.002, 0.4957, 1.0], ["Ga", 0.165, 0.8273, 0.0018], ["Ga", 0.0019, 0.9917, 0.003], ["Ga", 0.1587, 0.3236, 0.0018], ["Ga", 0.3315, 0.664, 0.9983], ["Ga", 0.3326, 0.1634, 0.0085], ["Ga", 0.4947, 0.4964, 0.9965], ["Ga", 0.6684, 0.8366, 0.9974], ["Ga", 0.498, 0.9947, 0.9993], ["Ga", 0.6701, 0.3312, 0.9976], ["Ga", 0.8338, 0.6608, 0.9987], ["Ga", 0.8252, 0.1636, 0.998], ["N", 0.167, 0.6622, 0.0145], ["N", 0.3329, 0.9962, 0.0147], ["N", 0.1658, 0.1614, 0.0162], ["N", 0.3296, 0.4943, 0.013], ["N", 0.5002, 0.8295, 0.0133], ["N", 0.5019, 0.3331, 0.0124], ["N", 0.6653, 0.6645, 0.011], ["N", 0.8354, 0.0004, 0.013], ["N", 0.6618, 0.1637, 0.0135], ["N", 0.8328, 0.496, 0.0135], ["N", 0.9968, 0.8234, 0.0155], ["N", 0.9928, 0.3255, 0.0143], ["Ga", 0.1668, 0.6652, 0.0563], ["Ga", 0.3338, 0.9976, 0.0573], ["Ga", 0.1651, 0.1665, 0.0581], ["Ga", 0.3335, 0.5002, 0.0554], ["Ga", 0.5001, 0.8322, 0.0555], ["Ga", 0.5033, 0.3365, 0.0562], ["Ga", 0.6669, 0.6671, 0.0547], ["Ga", 0.8325, 0.0004, 0.0556], ["Ga", 0.6665, 0.1667, 0.0556], ["Ga", 0.8338, 0.5, 0.0557], ["Ga", 0.999, 0.831, 0.057], ["Ga", 0.998, 0.3321, 0.0562], ["N", 0.0, 0.5, 0.0702], ["N", 0.1667, 0.8333, 0.0702], ["N", 0.0, 0.0, 0.0702], ["N", 0.1667, 0.3333, 0.0702], ["N", 0.3333, 0.6667, 0.0702], ["N", 0.3333, 0.1667, 0.0702], ["N", 0.5, 0.5, 0.0702], ["N", 0.6667, 0.8333, 0.0702], ["N", 0.5, 0.0, 0.0702], ["N", 0.6667, 0.3333, 0.0702], ["N", 0.8333, 0.6667, 0.0702], ["N", 0.8333, 0.1667, 0.0702], ["Ga", 0.0, 0.5, 0.1126], ["Ga", 0.1667, 0.8333, 0.1126], ["Ga", 0.0, 0.0, 0.1126], ["Ga", 0.1667, 0.3333, 0.1126], ["Ga", 0.3333, 0.6667, 0.1126], ["Ga", 0.3333, 0.1667, 0.1126], ["Ga", 0.5, 0.5, 0.1126], ["Ga", 0.6667, 0.8333, 0.1126], ["Ga", 0.5, 0.0, 0.1126], ["Ga", 0.6667, 0.3333, 0.1126], ["Ga", 0.8333, 0.6667, 0.1126], ["Ga", 0.8333, 0.1667, 0.1126], ["N", 0.1667, 0.6667, 0.1265], ["N", 0.3333, 1.0, 0.1265], ["N", 0.1667, 0.1667, 0.1265], ["N", 0.3333, 0.5, 0.1265], ["N", 0.5, 0.8333, 0.1265], ["N", 0.5, 0.3333, 0.1265], ["N", 0.6667, 0.6667, 0.1265], ["N", 0.8333, 1.0, 0.1265], ["N", 0.6667, 0.1667, 0.1265], ["N", 0.8333, 0.5, 0.1265], ["N", 0.0, 0.8333, 0.1265], ["N", 1.0, 0.3333, 0.1265], ["Ga", 0.1667, 0.6667, 0.169], ["Ga", 0.3333, 1.0, 0.169], ["Ga", 0.1667, 0.1667, 0.169], ["Ga", 0.3333, 0.5, 0.169], ["Ga", 0.5, 0.8333, 0.169], ["Ga", 0.5, 0.3333, 0.169], ["Ga", 0.6667, 0.6667, 0.169], ["Ga", 0.8333, 1.0, 0.169], ["Ga", 0.6667, 0.1667, 0.169], ["Ga", 0.8333, 0.5, 0.169], ["Ga", 0.0, 0.8333, 0.169], ["Ga", 1.0, 0.3333, 0.169], ["N", 0.0, 0.5, 0.1828], ["N", 0.1667, 0.8333, 0.1828], ["N", 0.0, 0.0, 0.1828], ["N", 0.1667, 0.3333, 0.1828], ["N", 0.3333, 0.6667, 0.1828], ["N", 0.3333, 0.1667, 0.1828], ["N", 0.5, 0.5, 0.1828], ["N", 0.6667, 0.8333, 0.1828], ["N", 0.5, 0.0, 0.1828], ["N", 0.6667, 0.3333, 0.1828], ["N", 0.8333, 0.6667, 0.1828], ["N", 0.8333, 0.1667, 0.1828], ["Ga", 0.0, 0.5, 0.2253], ["Ga", 0.1667, 0.8333, 0.2253], ["Ga", 0.0, 0.0, 0.2253], ["Ga", 0.1667, 0.3333, 0.2253], ["Ga", 0.3333, 0.6667, 0.2253], ["Ga", 0.3333, 0.1667, 0.2253], ["Ga", 0.5, 0.5, 0.2253], ["Ga", 0.6667, 0.8333, 0.2253], ["Ga", 0.5, 0.0, 0.2253], ["Ga", 0.6667, 0.3333, 0.2253], ["Ga", 0.8333, 0.6667, 0.2253], ["Ga", 0.8333, 0.1667, 0.2253], ["N", 0.1667, 0.6667, 0.2392], ["N", 0.3333, 1.0, 0.2392], ["N", 0.1667, 0.1667, 0.2392], ["N", 0.3333, 0.5, 0.2392], ["N", 0.5, 0.8333, 0.2392], ["N", 0.5, 0.3333, 0.2392], ["N", 0.6667, 0.6667, 0.2392], ["N", 0.8333, 1.0, 0.2392], ["N", 0.6667, 0.1667, 0.2392], ["N", 0.8333, 0.5, 0.2392], ["N", 0.0, 0.8333, 0.2392], ["N", 1.0, 0.3333, 0.2392], ["H", 0.3333, 1.0, 0.2613], ["H", 0.1667, 0.1667, 0.2613], ["H", 0.3333, 0.5, 0.2613], ["H", 0.5, 0.8333, 0.2613], ["H", 0.6667, 0.6667, 0.2613], ["H", 0.6667, 0.1667, 0.2613], ["H", 0.8333, 0.5, 0.2613], ["H", 0.0, 0.8333, 0.2613], ["H", 1.0, 0.3333, 0.2613], ["Hf", 0.0351, 0.8036, 0.7362], ["O", 0.5211, 0.492, 0.647], ["O", 0.4258, 0.3729, 0.7608], ["La", 0.2723, 0.7107, 0.7855], ["O", 0.7869, 0.1393, 0.9581], ["Hf", 0.5456, 0.847, 0.7336], ["O", 0.3216, 0.6562, 0.9589], ["O", 0.3997, 0.6571, 0.7519], ["O", 0.055, 0.4173, 0.7638], ["La", 0.7741, 0.8876, 0.6717], ["O", 0.6607, 0.2893, 0.7695], ["O", 0.6846, 0.8639, 0.9573], ["La", 0.9472, 0.0906, 0.9372], ["O", 0.703, 0.487, 0.9089], ["O", 0.2236, 0.9353, 0.7177], ["O", 0.8267, 0.1785, 0.7923], ["O", 0.6775, 0.4767, 0.7027], ["O", 0.4544, 0.9319, 0.7569], ["O", 0.8345, 0.3175, 0.6987], ["O", 0.0821, 0.2026, 0.7118], ["O", 0.4018, 0.4121, 0.6991], ["La", 0.1627, 0.0506, 0.6794], ["O", 0.8074, 0.1477, 0.65], ["O", 0.0008, 0.4793, 0.9607], ["La", 0.436, 0.1304, 0.7487], ["O", 0.2854, 0.7861, 0.8706], ["O", 0.0233, 0.5149, 0.6491], ["O", 0.3566, 0.162, 0.8], ["O", 0.5268, 0.2775, 0.8738], ["O", 0.595, 0.7642, 0.644], ["Hf", 0.7011, 0.2533, 0.8108], ["La", 0.2979, 0.8102, 0.9243], ["La", 0.8571, 0.56, 0.6688], ["O", 0.1676, 0.9467, 0.9053], ["Hf", 0.2272, 0.3073, 0.8674], ["O", 0.5165, 0.7965, 0.9101], ["La", 0.4271, 0.672, 0.861], ["O", 0.5081, 0.01, 0.6504], ["O", 0.9053, 0.3939, 0.8989], ["Hf", 0.8669, 0.487, 0.9341], ["O", 0.6096, 0.622, 0.8734], ["Hf", 0.4812, 0.4032, 0.8029], ["O", 0.684, 0.346, 0.9577], ["Hf", 0.67, 0.4869, 0.8662], ["O", 0.3519, 0.1901, 0.6499], ["O", 0.6226, 0.599, 0.7937], ["Hf", 0.5091, 0.3426, 0.6759], ["O", 0.0283, 0.975, 0.9645], ["Hf", 0.1516, 0.0615, 0.8071], ["O", 0.8705, 0.3445, 0.8377], ["La", 0.6856, 0.9285, 0.8071], ["O", 0.8334, 0.7273, 0.6463], ["La", 0.649, 0.6761, 0.9265], ["O", 0.1095, 0.213, 0.788], ["O", 0.0367, 0.2439, 0.8443], ["O", 0.0722, 0.7064, 0.7703], ["O", 0.4664, 0.7789, 0.8177], ["Hf", 0.0272, 0.3297, 0.8051], ["La", 0.8804, 0.709, 0.8008], ["La", 0.2523, 0.453, 0.9332], ["La", 0.2474, 0.414, 0.7374], ["O", 0.1537, 0.8515, 0.6501], ["O", 0.2233, 0.4956, 0.8809], ["Hf", 0.903, 0.2432, 0.8759], ["La", 0.9418, 0.0627, 0.7474], ["O", 0.4835, 0.9836, 0.96], ["O", 0.77, 0.0741, 0.8968], ["O", 0.4801, 0.484, 0.9566], ["O", 0.0223, 0.6659, 0.9134], ["O", 0.703, 0.8753, 0.7575], ["La", 0.9894, 0.8945, 0.8671], ["O", 0.6429, 0.3982, 0.8234], ["O", 0.1914, 0.1186, 0.8516], ["O", 0.5789, 0.0747, 0.8282], ["O", 0.2313, 0.3853, 0.6472], ["O", 0.3295, 0.6755, 0.6465], ["O", 0.8703, 0.6325, 0.8527], ["O", 0.5488, 0.7131, 0.7013], ["La", 0.2344, 0.7498, 0.6809], ["O", 0.1721, 0.8322, 0.9626], ["La", 0.0645, 0.5923, 0.863], ["O", 0.8324, 0.6468, 0.7514], ["Hf", 0.6207, 0.9907, 0.93], ["O", 0.3691, 0.4216, 0.8352], ["O", 0.9988, 0.0413, 0.6486], ["La", 0.6093, 0.5832, 0.7384], ["O", 0.6594, 0.0049, 0.7046], ["O", 0.6645, 0.3268, 0.6502], ["O", 0.1296, 0.2767, 0.9635], ["O", 0.9392, 0.8946, 0.7125], ["Hf", 0.6541, 0.1479, 0.6769], ["La", 0.8732, 0.4444, 0.7404], ["O", 0.0173, 0.649, 0.7085], ["La", 0.0293, 0.3221, 0.6721], ["O", 0.238, 0.535, 0.6963], ["Hf", 0.4084, 0.571, 0.6685], ["O", 0.0571, 0.2359, 0.8986], ["O", 0.8516, 0.6571, 0.9578], ["O", 0.1483, 0.5313, 0.82], ["O", 0.5085, 0.183, 0.7002], ["O", 0.8805, 0.8583, 0.9126], ["O", 0.3402, 0.336, 0.9034], ["Hf", 0.0262, 0.8323, 0.9363], ["O", 0.4896, 0.0421, 0.9061], ["La", 0.3829, 0.0323, 0.8586], ["La", 0.4915, 0.2622, 0.9228], ["O", 0.8883, 0.9149, 0.8218], ["O", 0.0538, 0.9493, 0.7697], ["O", 0.1259, 0.8798, 0.8259]]}, "definitions": "The barrier for holes is the channel's valence edge less the insulator's, and that for electrons is the insulator's conduction edge less the channel's. By our own rule, the glass's valence edge passes over one filled level for every 20 anions, which in oxides usually puts it 0.2 to 0.7 eV under the highest, and with nitrogen can put it further. Its conduction edge passes over up to as many empty levels that are spread over fewer than ten atoms.", "run_times": ["r²SCAN and HSE06 on the channel's crystal (4 atoms): 11 s on 16 vCPUs (Intel Xeon).", "melt, quench and vibrations of the glass with PET-MAD, 6 runs (100 atoms): 1,805 to 3,463 s each on 4 vCPUs (AMD EPYC).", "r²SCAN relaxation of the glass in the DFT code, 6 runs (100 atoms): 272 to 474 s each on 16 vCPUs (AMD EPYC, Intel Xeon).", "levels of the glass in the DFT code, once with HSE06 and twice with dielectric-dependent PBE0, 6 runs (100 atoms): 453 to 999 s each on 16 vCPUs (AMD EPYC, Intel Xeon).", "melt and quench of the insulator on the channel with PET-MAD, 10 runs (277 atoms): 908 to 1,810 s each on 16 vCPUs (AMD EPYC, Intel Xeon).", "r²SCAN relaxation of the stack in the DFT code, 10 runs (367 atoms): 410 to 1,238 s each on 16 vCPUs (AMD EPYC, Intel Xeon)."]}